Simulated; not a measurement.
{"formula": "K7TaAs4", "space_group": "Pmn2_1", "property": "effective masses", "method": {"name": "r²SCAN+rVV10 without spin–orbit coupling or phonons, as the bare bands' conductivity masses, averaged over each edge's carriers at 300 K", "program": "The DFT code and BoltzTraP2 26.3.1", "known_error": "We have no test on bands as narrow as its holes', whose masses depend strongly on the functional, and whose real carriers often hop as small polarons, while in our tests the electrons' masses of 12 semiconductors were 8% off HSE06's."}, "notes": ["A carrier's mass is the harmonic mean over directions.", "The distance to the next band is the least at one k-point, among the states within 0.1 eV of the edge.", "A density-of-states mass gives the effective density of states at 300 K, and can lie under the conductivity mass where a band isn't parabolic.", "Coordinates of k are in the reciprocal axes of the conventional cell.", "The remaining notes are on the crystal's structure and ground state.", "The gap in r²SCAN+rVV10 is typically 20 to 30% too narrow, by our tests."], "structure": {"cell": {"a": 10.118, "b": 9.11, "c": 8.223}, "sites": [["K", "2a", 0, 0.0415, 0], ["K", "2a", 0, 0.3426, 0.2046], ["K", "2a", 0, 0.9104, 0.4722], ["K", "4b", 0.2088, 0.5351, 0.4918], ["K", "4b", 0.2145, 0.167, 0.6618], ["Ta", "2a", 0, 0.6782, 0.8678], ["As", "2a", 0, 0.4136, 0.7888], ["As", "2a", 0, 0.6857, 0.1687], ["As", "4b", 0.2051, 0.8107, 0.7717]], "relaxed_in": "r²SCAN+rVV10", "starting_structure": "a measured one from the Crystallography Open Database"}, "values": {"electron_mass_mₑ": 2.4, "electron_masses_by_direction_mₑ": {"along a": 1.7, "along c": 1.9, "along b": 6.1}, "electron_density_of_states_mass_mₑ": 2.1, "effective_density_of_conduction_states_at_300_K_per_cm3": 7.5e+19, "conduction_bottom_at": "Γ", "distance_to_the_next_conduction_band_eV": 0.1, "hole_mass_mₑ": 5.6, "hole_masses_by_direction_mₑ": {"along a": 2.9, "along b": 7.7, "along c": 16}, "hole_density_of_states_mass_mₑ": 8.2, "effective_density_of_valence_states_at_300_K_per_cm3": 5.9e+20, "valence_top_at": "zone-boundary point k = (0, 0.5, 0)", "distance_to_the_next_valence_band_eV": 0.0}, "ground_state": {"method": "r²SCAN+rVV10", "program": "dft", "energy_above_hull_meV_per_atom": 0, "magnetic_order": "none"}, "notes_on_the_results": {"notes": ["The valence band comes within 0.02 eV of its top at Γ too."]}, "run_times": {"this_property": ["r²SCAN+rVV10 single point with band energies, 6 runs (24 atoms, 3×3×3 k-mesh): from 18 s (bands at 10 k-points) to 2.7 min (bands at 320 k-points) on 16 vCPUs, summing to 8.1 min.", "BoltzTraP2, band interpolation and Boltzmann transport (24 atoms, 12 bands, 373 irreducible k-points): 6 s on 4 vCPUs (AMD EPYC).", "Together these used 2.2 vCPU-hours."]}}